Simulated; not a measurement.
{"formula": "Ti4OS8Cl6", "space_group": "C2/c", "property": "refractive index and optical absorption", "method": {"name": "r²SCAN+rVV10 by independent particles, moved to HSE06's gap, without excitons, local fields, phonons or spin–orbit coupling", "program": "dft", "known_error": "In our tests on three crystals of molecules or rare-gas atoms the refractive index was 6 to 9% too high, partly because their relaxed cells are denser than the measured ones."}, "notes": ["The onsets rest on HSE06's gap, which is too narrow in such crystals, and leave out excitons, which lower a real edge and so take back much of that error, or reverse it. In our two tests, that gap lay 0.3 and 0.4 eV above the measured edge of absorption.", "Coordinates of k are in the reciprocal axes of the conventional cell."], "caution": "The crystal's structure or ground state is in some doubt; see the notes after the results.", "values": {"refractive_index_at_long_wavelengths": 2.24, "electronic_permittivity": 5.01, "refractive_index_at_589_nm": 2.38, "refractive_index_at_589_nm_by_polarisation": {"along b": 2.36, "at 14° from a": 2.37, "at 32° from c": 2.4}, "birefringence_at_long_wavelengths": 0.028, "birefringence_at_589_nm": 0.038, "abbe_number": null, "onset_of_direct_absorption_at_1_per_μm_eV": 2.78, "onset_above_band_gap_eV": 0.1, "onset_of_direct_absorption_at_10_per_μm_eV": 3.27, "direct_absorption_at_589_nm_per_μm": 0, "efficiency_of_an_ideal_solar_cell_0.5_μm_thick_by_direct_absorption_percent": 6.3}, "structure": {"cell": {"a": 9.127, "b": 16.13, "c": 12.632, "beta": 107.56}, "sites": [["Ti", "8f", 0.0517, 0.189, 0.1432], ["Ti", "8f", 0.1802, 0.0324, 0.2881], ["O", "4e", 0, 0.1105, 0.25], ["S", "8f", 0.0122, 0.0678, 0.672], ["S", "8f", 0.1147, 0.2883, 0.2917], ["S", "8f", 0.1864, 0.3453, 0.7661], ["S", "8f", 0.2168, 0.0695, 0.1134], ["Cl", "8f", 0.0543, 0.263, 0.9949], ["Cl", "8f", 0.1066, 0.4624, 0.1319], ["Cl", "8f", 0.1868, 0.1092, 0.4646]], "relaxed_in": "r²SCAN+rVV10", "starting_structure": "a measured one from the Crystallography Open Database"}, "ground_state": {"method": "r²SCAN+rVV10", "program": "dft", "energy_above_hull_meV_per_atom": 0, "magnetic_order": "none"}, "notes_on_the_results": {"notes": ["Every transition is moved up by 0.91 eV, which makes the least direct gap 2.73 eV, as in HSE06. The band gap in HSE06 is 2.68 eV, and without phonons nothing is absorbed between the two.", "The transition across r²SCAN+rVV10's least direct gap, at the zone-boundary point k = (0, 1, 0), is forbidden or nearly so: its Kane energy 2|p|²/m is under 0.01 eV. The first transition at that point whose mean Kane energy is 1 eV or more lies 1.90 eV higher.", "Some polarisation reaches 1 per μm at 2.75 eV, and at 3.05 eV all of them do, a spread of 0.30 eV. The first polarisation lies at 50° from a and the last at 27° from a, 77° apart.", "Up to 10 eV, the mean ε₂, smoothed by 0.1 eV, has peaks of 2.5 at 3.6 eV, 8.6 at 4.7 eV, 7.7 at 5.4 eV and 4.2 at 7.3 eV.", "The mean index rises by 0.1324 from 656 to 486 nm, for an Abbe number of 10.4, which doesn't count, since the crystal absorbs at or near those wavelengths.", "Sunlight (AM1.5G) offers 4.2 mA/cm² above the band gap of 2.68 eV, of which a film 500 nm thick on a mirror, with no reflection at its front, absorbs 2.9 by direct transitions. With only the radiative loss of a perfect absorber with that gap, a film's efficiency would be 6.3%.", "The remaining notes are on the crystal's structure and ground state.", "In our tests on crystals of molecules, so narrow a gap in r²SCAN+rVV10 was typically 25 to 40% narrower than HSE06's."]}, "run_times": {"this_property": ["HSE06 single point with band energies (38 atoms, 12 k-points, bands at 5 k-points): 57 s on 32 vCPUs (Intel Xeon).", "r²SCAN+rVV10 single point with independent-particle optics (38 atoms, 3×3×3 k-mesh, 347 bands, k·p interpolation between the k-points): 2.4 min on 16 vCPUs (Intel Xeon).", "r²SCAN+rVV10 single point with independent-particle optics (38 atoms, 3×3×3 k-mesh, 1 k-point for the optics, 104 empty bands): 42 s on 16 vCPUs (AMD EPYC).", "Together these used 80 vCPU-minutes."]}}